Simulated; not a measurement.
{"formula": "NbVGe4", "space_group": "C2/m", "property": "orbital make-up of the electronic states", "method": {"name": "r²SCAN, with Löwdin's projections of the states", "program": "our DFT code", "known_error": "In our tests on 61 crystals, our DFT code and VASP agreed within 0.05 eV on a centre and 1 point on a share nine times in ten, but another choice of orbitals often changes a share by 10 to 60% of itself, and typically moves a centre by 0.1 eV, or by 0.3 for an early metal's d and 0.7 for a metal's p."}, "notes": ["Our DFT code projects the states on free atoms' orbitals, made orthogonal by Löwdin's method, and our own script averages over energy, so counts and shares are approximate.", "A shell's centre is the mean energy of the middle 80% of its filled states, over all its element's atoms, and its marks are the means around their 10% and 90% points. Its count includes its share of the bonds, so a formally empty shell has one too.", "Energies are from the Fermi level, and states are counted down to −17 eV. A shell may have gaps between its marks, so its centre is a mean and needn't be a level. Weight in a distant band can pull a mark far out, and the centre too.", "Densities of states are of both spins, and are converged to about 5%, except beside narrow peaks and in dips. Those at the Fermi level are averaged over about 0.1 eV, so beside a steep edge they take in its tail.", "The rest of the states lies in shells that aren't named, such as most elements' outer s, or in no orbital, as between the atoms. Most metals' empty p shells aren't projected on, so their neighbours' counts and shares take in part of that weight."], "structure": {"cell": {"a": 8.993, "b": 3.328, "c": 6.649, "beta": 111.65}, "sites": [["Nb", "2a", 0, 0, 0], ["V", "2c", 0, 0, 0.5], ["Ge", "4i", 0.3379, 0, 0.1783], ["Ge", "4i", 0.3387, 0, 0.6607]], "relaxed_in": "r²SCAN", "starting_structure": "a calculated one from the Alexandria database"}, "values": {"filled_shells": {"Nb 4d": {"electrons_per_atom": 4.5, "centre_eV": -2.19, "lower_mark_eV": -7.2, "upper_mark_eV": -0.6}, "V 3d": {"electrons_per_atom": 4.0, "centre_eV": -1.32, "lower_mark_eV": -4.7, "upper_mark_eV": -0.4}, "Ge 4s": {"electrons_per_atom": 1.4, "centre_eV": -8.21, "lower_mark_eV": -11.7, "upper_mark_eV": -2.6}, "Ge 4p": {"electrons_per_atom": 2.7, "centre_eV": -3.58, "lower_mark_eV": -9.2, "upper_mark_eV": -0.9}}, "states_at_the_fermi_level_per_eV_per_atom": 0.35, "mean_states_per_eV_per_atom_in_ranges_from_the_fermi_level": {"−1.5 to 0 eV": 0.91, "−0.3 to 0 eV": 0.39, "0 to 0.3 eV": 0.33, "0 to 1.5 eV": 0.35}, "shares_at_the_fermi_level_percent": {"V 3d": 44, "Nb 4d": 28, "Ge 4p": 22, "Ge 4s": 3, "the rest": 2}, "states_at_the_fermi_level_per_eV_per_atom_of_its_element": {"Nb 4d": 0.58, "V 3d": 0.92, "Ge 4s": 0.018, "Ge 4p": 0.12}}, "ground_state": {"method": "r²SCAN", "program": "our DFT code", "energy_above_hull_meV_per_atom": 127, "magnetic_order": "none"}, "notes_on_the_results": {"notes": ["Within 1.5 eV of the Fermi level the density of states, per eV and atom and averaged over about 0.1 eV, is highest (1.43) at −0.90 eV. It stays above half of that from −1.68 to −0.58 eV, which reaches beyond those 1.5 eV. Within 1.5 eV of the Fermi level it is lowest (0.32) at +1.20 eV."]}, "run_times": {"this_property": ["Our DFT code, r²SCAN single point with density of states (6 atoms, 726 k-points, 4,851-point k-mesh for the density of states): 29 s on 16 vCPUs (AMD EPYC)."]}}